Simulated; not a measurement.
{"formula": "C12H7Cl3", "space_group": "P-1", "property": "effective masses", "method": {"name": "r²SCAN+rVV10 without spin–orbit coupling or phonons, as the bare bands' conductivity masses, averaged over each edge's carriers at 300 K", "program": "The DFT code and BoltzTraP2 26.3.1"}, "notes": ["A carrier's mass is the harmonic mean over directions.", "The distance to the next band is the least at one k-point, among the states within 0.1 eV of the edge.", "Values are capped at 50 mₑ. A heavier mass is only rough, and the interpolation's noise can make it far too light.", "Coordinates of k are in the reciprocal axes of the conventional cell.", "The remaining notes are on the crystal's structure and ground state.", "In a crystal of molecules, the gap in r²SCAN+rVV10 was typically 35 to 45% narrower than by G₀W₀ in our tests."], "caution": "Some of these results are doubtful; see the notes after them.", "structure": {"cell": {"a": 3.771, "b": 11.356, "c": 12.99, "alpha": 109.76, "beta": 93.7, "gamma": 98.73}, "sites": [["C", "2i", -0.0053, 0.0555, 0.2018], ["C", "2i", 0.0405, 0.7055, 0.8674], ["C", "2i", 0.0447, 0.2886, 0.2373], ["C", "2i", 0.0563, 0.8243, 0.7315], ["C", "2i", 0.072, 0.0473, 0.7629], ["C", "2i", 0.0831, 0.402, 0.1078], ["C", "2i", 0.1771, 0.8101, 0.6292], ["C", "2i", 0.1922, 0.0323, 0.661], ["C", "2i", 0.2448, 0.9132, 0.5941], ["C", "2i", 0.2505, 0.3986, 0.3167], ["C", "2i", 0.2933, 0.5085, 0.1878], ["C", "2i", 0.3739, 0.5071, 0.2935], ["H", "2i", 0.015, 0.4028, 0.026], ["H", "2i", 0.0211, 0.1389, 0.8145], ["H", "2i", 0.0988, 0.0434, 0.1239], ["H", "2i", 0.2216, 0.7177, 0.5771], ["H", "2i", 0.244, 0.1133, 0.6342], ["H", "2i", 0.3224, 0.3982, 0.3986], ["H", "2i", 0.3408, 0.9002, 0.5148], ["Cl", "2i", 0.3149, 0.8312, 0.9719], ["Cl", "2i", 0.3684, 0.3621, 0.604], ["Cl", "2i", 0.4513, 0.6401, 0.1548]], "relaxed_in": "r²SCAN+rVV10", "starting_structure": "a measured one from the Crystallography Open Database"}, "values": {"electron_mass_mₑ": 2.7, "electron_masses_by_direction_mₑ": {"at 16° from c": 1.5, "at 19° from the normal to the bc plane": 2.2, "normal to the ac plane": "over 50"}, "electron_density_of_states_mass_mₑ": 3.6, "effective_density_of_conduction_states_at_300_K_per_cm3": 1.7e+20, "conduction_bottom_at": "zone-boundary point k = (0.5, 0, −0.5)", "distance_to_the_next_conduction_band_eV": 0.06, "hole_mass_mₑ": 3.5, "hole_masses_by_direction_mₑ": {"at 6° from a": 1.4, "at 8° from b": 7.1, "at 7° from the normal to the ab plane": "over 50"}, "hole_density_of_states_mass_mₑ": 4.2, "effective_density_of_valence_states_at_300_K_per_cm3": 2.2e+20, "valence_top_at": "zone-boundary point k = (0, 0.5, 0)", "distance_to_the_next_valence_band_eV": 0.03}, "ground_state": {"method": "r²SCAN+rVV10", "program": "dft", "energy_above_hull_meV_per_atom": 193, "magnetic_order": "none"}, "notes_on_the_results": {"notes": ["Electrons, whose edge lies at the zone-boundary point k = (0.5, 0, −0.5): 1.54 mₑ at 16° from c, 2.22 at 19° from the normal to the bc plane and 160 normal to the ac plane, with a harmonic mean of 2.71. Their density-of-states mass, with all bands and valleys, is 3.61 mₑ. At the edge's own wavevector, the next band lies 0.20 eV higher. Among the states within 0.1 eV of the edge, that vertical distance falls to about 0.06 eV.", "Holes, whose edge lies at the zone-boundary point k = (0, 0.5, 0): 1.44 mₑ at 6° from a, 7.11 at 8° from b and 85 at 7° from the normal to the ab plane, with a harmonic mean of 3.54. Their density-of-states mass, with all bands and valleys, is 4.24 mₑ. At the edge's own wavevector, the next band lies 0.06 eV lower. Among the states within 0.1 eV of the edge, that vertical distance falls to about 0.03 eV.", "HSE06 puts the conduction bottom at zone-boundary point k = (−0.5, 0.5, 0.5), so the electrons' masses may differ from these."], "on_the_method": {"known_error": "We have no test on crystals of molecules or on bands as narrow as its holes', whose masses depend strongly on the functional, and whose real carriers often hop as small polarons."}}, "run_times": {"this_property": ["r²SCAN+rVV10 single point with band energies, 6 runs (44 atoms, 20 k-points): from 9 s (bands at 1 k-point) to 42 s (bands at 320 k-points) on 16 vCPUs (AMD EPYC), summing to 2.2 min.", "BoltzTraP2, band interpolation and Boltzmann transport (44 atoms, 6 bands, 465 irreducible k-points): 6 s on 4 vCPUs (AMD EPYC).", "Together these used 35 vCPU-minutes."]}}